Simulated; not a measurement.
{"formula": "As2Te3", "space_group": "P2_1/m", "property": "dielectric response", "method": {"name": "r²SCAN perturbation theory for the field, and r²SCAN+rVV10 finite displacements for the vibrations, at 0 K", "program": "dft", "known_error": "In our tests against measurements, in r²SCAN, electronic permittivities of main-group and closed-shell compounds were typically 4% too high (65 crystals)."}, "notes": ["In our tests on crystals that have gaps under 1.5 eV and no Pb or Bi, the electronic permittivity was up to 40% off.", "The indices and the reflectance, at normal incidence, hold well below the gap and above the vibrations, and the polarisability is by Clausius and Mossotti's relation. A single permittivity is a mean over directions, and the single index and the reflectance follow from the mean electronic permittivity. The principal indices are listed lowest first, and the birefringence is their spread.", "Tensors have x along a and y in the plane of a and b, and a Born tensor is that of the atom at its site's listed position, with a row for each direction of the field. An element's sites are numbered in the structure's order.", "The listed frequencies are harmonic, at Γ and transverse, with each degenerate set given once, and a negative one is imaginary. Stability away from Γ wasn't calculated.", "The values leave out spin–orbit coupling.", "The remaining notes are on the crystal's structure and ground state.", "A real form can lie above another if it is made at high pressure or temperature. DFT can also misrank two forms, as r²SCAN puts rutile above anatase, and hcp Co above bcc.", "With spin–orbit coupling a gap in r²SCAN+rVV10 is usually too narrow, so it needn't be nearer the real one than the gap without."], "caution": "Some of these results are doubtful; see the notes after them.", "structure": {"cell": {"a": 7.008, "b": 16.234, "c": 10.328, "beta": 103.06}, "sites": [["As", "2e", 0.386, 0.25, 0.2093], ["As", "2e", 0.6016, 0.25, 0.8171], ["As", "4f", 0.1007, 0.1293, 0.821], ["As", "4f", 0.1053, 0.6209, 0.8076], ["As", "4f", 0.4005, 0.5091, 0.177], ["Te", "2a", 0, 0, 0], ["Te", "2e", 0.208, 0.25, 0.6577], ["Te", "2e", 0.7707, 0.25, 0.3475], ["Te", "2e", 0.9923, 0.25, 0.9927], ["Te", "4f", 0.2181, 0.0007, 0.6581], ["Te", "4f", 0.2716, 0.1243, 0.3479], ["Te", "4f", 0.2895, 0.6249, 0.342], ["Te", "4f", 0.4941, 0.1256, 0.993]], "relaxed_in": "r²SCAN+rVV10", "starting_structure": "a calculated one from the Materials Project"}, "values": {"static_permittivity": null, "electronic_permittivity": 42.4, "ionic_permittivity": null, "refractive_index": 6.51, "principal_refractive_indices": [5.16, 7.006, 7.171], "birefringence": 2.012, "reflectance_below_the_gap": 0.538, "electronic_polarisability_Å3_per_formula_unit": 31.8, "static_permittivity_tensor": null, "electronic_permittivity_tensor": [[51.4, 0, 1.3], [0, 49.1, 0], [1.3, 0, 26.7]], "born_charges_e": [{"site": "As1", "mean": 4.55, "tensor": [[6.8, 0, 0.89], [0, 5.57, 0], [0.41, 0, 1.29]]}, {"site": "As2", "mean": 7.58, "tensor": [[10.1, 0, -0.09], [0, 9.94, 0], [0.07, 0, 2.71]]}, {"site": "As3", "mean": 7.63, "tensor": [[10.16, -0.55, 0.06], [-1.06, 9.81, -0.22], [0.24, 0.06, 2.92]]}, {"site": "As4", "mean": 6.59, "tensor": [[8.15, 1.02, -0.37], [1.17, 8.75, -0.88], [0.16, -0.59, 2.85]]}, {"site": "As5", "mean": 7.27, "tensor": [[9.8, 0.76, 0.25], [1.09, 8.9, 0.25], [0.27, -0.06, 3.1]]}, {"site": "Te1", "mean": -6.56, "tensor": [[-7.76, 0.62, 0.02], [0.34, -7.4, -0.17], [-0.18, 0.15, -4.52]]}, {"site": "Te2", "mean": -3.89, "tensor": [[-5.69, 0, -0.03], [0, -5.45, 0], [-0.24, 0, -0.52]]}, {"site": "Te3", "mean": -4.26, "tensor": [[-6.24, 0, 0.57], [0, -6.15, 0], [0.32, 0, -0.38]]}, {"site": "Te4", "mean": -5.63, "tensor": [[-6.55, 0, -0.2], [0, -6.48, 0], [-0.07, 0, -3.85]]}, {"site": "Te5", "mean": -4.05, "tensor": [[-5.62, 0.02, -0.18], [0.64, -5.57, -0.07], [-0.22, -0.28, -0.96]]}, {"site": "Te6", "mean": -3.57, "tensor": [[-5.31, -0.03, 0.02], [0.26, -5.03, -0.08], [-0.11, -0.25, -0.38]]}, {"site": "Te7", "mean": -4.08, "tensor": [[-5.76, -0.16, 0], [-0.6, -5.47, 0.01], [-0.19, 0.12, -1.03]]}, {"site": "Te8", "mean": -5.68, "tensor": [[-6.76, -0.13, -0.37], [-0.07, -6.41, 0.55], [-0.3, 0.33, -3.86]]}], "infrared_active_frequencies_cm-1": [-62, 14, 22, 22, 34, 42, 44, 48, 51, 54, 56, 60, 63, 64, 64, 65, 71, 74, 75, 77, 78, 81, 82, 84, 85, 85, 86, 88, 94, 96, 99, 99, 102, 104, 107, 107, 107, 109, 110, 112, 113, 116, 116, 118, 119, 120, 123, 128, 138, 141, 149, 150, 159, 160, 171, 172, 174, 177, 183, 189], "permittivity_that_each_adds": null, "other_optical_frequencies_cm-1": [31, 34, 43, 46, 49, 49, 50, 52, 56, 57, 63, 64, 67, 69, 70, 72, 73, 74, 75, 79, 80, 82, 85, 86, 88, 89, 93, 95, 96, 99, 100, 103, 104, 107, 108, 113, 114, 115, 117, 119, 123, 127, 130, 133, 137, 140, 145, 146, 154, 159, 169, 170, 175, 175, 185, 192, 208], "highest_polar_longitudinal_frequency_cm-1": 192}, "measured": ["Measured on As2Te3 (alpha, monoclinic, C2/m): highest zone-centre phonon 200 cm⁻¹ (powder, 300 K, Raman spectroscopy).", "Measured on As2Te3 (phase not stated): refractive index 3.8 (film, wavelength 1-8 um)."], "ground_state": {"method": "r²SCAN+rVV10", "program": "dft", "energy_above_hull_meV_per_atom": 16, "magnetic_order": "none"}, "notes_on_the_results": {"notes": ["Light that passes straight through the layers has indices of 7.006 and 7.162, which differ by 0.156. The least direct gap is only 0.42 eV in r²SCAN, whose gaps are usually too narrow, so the electronic permittivity and the figures that follow from it may be too large. In our tests r²SCAN's ε∞ was 7% above measurement in GaAs, but 29% in Cu₂O, whose band edge has d states.", "The static permittivity is too unsure to count as a result. A vibration at Γ is imaginary, at 62i cm⁻¹, so in r²SCAN+rVV10 the crystal would distort, unless zero-point motion or heat holds it. The ions' response holds only at a minimum. Moving the atoms along the vibration at 62i cm⁻¹ would lower the space group to P2_1. From the electrons and the real vibrations alone, the static permittivity would be 1062 along b, and from 34.4 to 724 in the plane of a and c, with a mean of 607.", "The lowest optical vibration's kinetic energy is 82% As and 18% Te, and the highest one's 74% As and 26% Te.", "By site, the lowest vibration's kinetic energy is 80% As4.", "The structure's symmetry forbids piezoelectricity.", "The remaining notes are on the crystal's structure and ground state.", "The crystal lies 16 meV per atom above another structure of this formula, a measured one (COD 9017478) in space group C2/m, whose strongest bonds, judged by their lengths, form chains.", "The ground state's band edges weren't searched for again with spin–orbit coupling, so its gap with that may be too wide.", "In r²SCAN+rVV10, a gap as narrow as this crystal's is often half the real one, or less."]}, "run_times": {"this_property": ["r²SCAN+rVV10 finite-difference Γ-point phonons with their ground state (40 atoms, 40 k-points): 60 min on 16 vCPUs (AMD EPYC).", "r²SCAN DFPT permittivity and Born charges with their ground state (40 atoms, 40 k-points, 126-point k-mesh for the density and further k-points of its own for the field's response): 29 min on 32 vCPUs (Intel Xeon).", "Together these used 31 vCPU-hours."]}}